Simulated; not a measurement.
{"formula": "Ag3In2(AsO4)3", "space_group": "C2/c", "property": "spin–orbit splittings at the band edges", "method": {"name": "r²SCAN with spin–orbit coupling", "program": "dft", "known_error": "In our tests on 11 semiconductors with no atom heavier than tellurium, r²SCAN's split-off energies were typically 5% under the measured ones (in Carrier and Wei, arXiv:cond-mat/0403409), while its gaps are usually too narrow, and its spin splittings have had only one test against measurement (Sakano et al., arXiv:1205.3005)."}, "notes": ["The bands, and so the gap, were made self-consistent with spin–orbit coupling, with no atom moved.", "The crystal has an inversion, which with time reversal keeps every level twofold, so no band's spins are split.", "Coordinates of k are in the reciprocal axes of the conventional cell.", "The remaining notes are on the crystal's structure and ground state.", "r²SCAN puts Cu's and Ag's filled d levels too high, so such a compound's gap is typically 0.8 to 1.5 eV too narrow, and can close."], "values": {"r²SCAN_gap_without_the_coupling_eV": 0.67, "r²SCAN_gap_with_the_coupling_eV": 0.63, "valence_top_at": "zone-boundary point k = (0.5, 0.5, 0)", "conduction_bottom_at": "Γ", "valence_spin_splitting_meV": 0, "valence_spin_splitting_coefficient_α_eV_Å": 0, "conduction_spin_splitting_meV": 0, "conduction_spin_splitting_coefficient_α_eV_Å": 0}, "structure": {"cell": {"a": 12.744, "b": 13.295, "c": 6.879, "beta": 113.31}, "sites": [["Ag", "4a", 0, 0, 0], ["Ag", "4e", 0, 0.2197, 0.25], ["Ag", "4e", 0, 0.481, 0.25], ["In", "8f", 0.2219, 0.3437, 0.1425], ["As", "4e", 0, 0.7748, 0.25], ["As", "8f", 0.2398, 0.397, 0.6342], ["O", "8f", 0.0483, 0.2997, 0.9674], ["O", "8f", 0.0986, 0.1457, 0.727], ["O", "8f", 0.1262, 0.0743, 0.3237], ["O", "8f", 0.1605, 0.4969, 0.1187], ["O", "8f", 0.1712, 0.335, 0.4029], ["O", "8f", 0.2343, 0.3224, 0.833]], "relaxed_in": "r²SCAN", "starting_structure": "a guess, made by putting other elements into another crystal's structure, and relaxing or resizing it with learned potentials"}, "ground_state": {"method": "r²SCAN", "program": "dft", "energy_above_hull_meV_per_atom": 0, "magnetic_order": "none"}, "notes_on_the_results": {"notes": ["Without the coupling, neither edge is a threefold level that lies clear of the other bands, so no split-off energy is given."]}, "run_times": {"this_property": ["r²SCAN+SOC single point with band energies (40 atoms, 36 k-points, with a search for the band edges over many further k-points): 80 s on 16 vCPUs (Intel Xeon)."]}}